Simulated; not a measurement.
{"formula": "Co7Ni", "space_group": "Fm-3m", "property": "plasma frequency and Fermi velocity", "method": {"name": "r²SCAN", "program": "The DFT code and BoltzTraP2 26.3.1", "known_error": "In our tests on 28 metals, its plasma frequencies missed the measured ones by 13% in the median and were mostly too high, most of all in the magnets Fe and FeSn, at 1.7 and 2.6 times the measured."}, "notes": ["BoltzTraP2 interpolated the bands from 511 irreducible k-points. The sums over the Fermi surface are at 300 K, without spin–orbit coupling. The plasma frequency is Drude's, unscreened. All electrons are taken to have one mean free path λ, which isn't calculated. Correlations that make electrons heavier are left out.", "These are the figures of the magnetic order that is given, and can change much with that order.", "The remaining notes are on the crystal's structure and ground state.", "r²SCAN puts the magnetic metals Cr, Fe and Co too low in energy beside many of their compounds, so one that has been made can seem unstable, most of all where that element is among its competing phases.", "r²SCAN can give a metal moments that are too large, or that the real one lacks, and can choose the wrong order."], "values": {"plasma_frequency_eV": 7.23, "rms_fermi_velocity_1e5_m_per_s": 5.27, "resistivity_times_mean_free_path_1e-16_ohm_m2": 7.36, "spin_polarisation_of_current_percent": 64}, "structure": {"cell": {"a": 7.009}, "sites": [["Co", "4a", 0, 0, 0], ["Co", "24d", 0, 0.25, 0.25], ["Ni", "4b", 0.5, 0.5, 0.5]], "relaxed_in": "r²SCAN", "starting_structure": "a calculated one from the Alexandria database"}, "ground_state": {"method": "r²SCAN", "program": "dft", "energy_above_hull_meV_per_atom": 17, "magnetic_order": "ferromagnetic"}, "notes_on_the_results": {"notes": ["The mean plasma frequency is 6.55 eV for the majority spin and 3.05 eV for the minority spin, which add in squares. In these sums the two spins have 0.12 and 0.65 states per eV and atom, with root-mean-square velocities of 12.0 and 2.42 × 10⁵ m/s. With one relaxation time, the current's spin polarisation is 64%, in favour of the majority spin."]}, "run_times": {"this_property": ["r²SCAN single point with band energies, 2 runs (8 atoms, 1,024 k-points, spin-polarised): 20 s (bands at 84 k-points) and 21 s (bands at 45 k-points) on 4 vCPUs (AMD EPYC).", "r²SCAN single point with band energies, 6 runs (8 atoms, 1,024 k-points, spin-polarised): from 12 s (bands at 220 k-points) to 21 s (bands at 320 k-points) on 16 vCPUs (AMD EPYC), summing to 94 s.", "BoltzTraP2, band interpolation and Boltzmann transport, 4 runs (8 atoms, 17 bands): from 40 s (45 irreducible k-points) to 49 s (511 irreducible k-points) on 4 vCPUs (AMD EPYC), summing to 2.8 min.", "Together these used 39 vCPU-minutes."]}}